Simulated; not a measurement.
{"formula": "Ba2In2O5", "space_group": "Pmm2", "property": "spin–orbit splittings at the band edges", "method": {"name": "r²SCAN with spin–orbit coupling", "program": "dft", "known_error": "In our tests on 11 semiconductors with no atom heavier than tellurium, r²SCAN's split-off energies were typically 5% under the measured ones (in Carrier and Wei, arXiv:cond-mat/0403409), while its gaps are usually too narrow, and its spin splittings have had only one test against measurement (Sakano et al., arXiv:1205.3005)."}, "notes": ["The bands, and so the gap, were made self-consistent with spin–orbit coupling, with no atom moved.", "Coordinates of k are in the reciprocal axes of the conventional cell.", "The remaining notes are on the crystal's structure and ground state.", "The gap of an oxide of Zn, Cd, In or tetravalent Sn in r²SCAN is often half the real one."], "caution": "Some of these results are doubtful; see the notes after them.", "structure": {"cell": {"a": 4.12, "b": 8.627, "c": 4.253}, "sites": [["Ba", "2g", 0, 0.2176, 0], ["In", "1c", 0.5, 0, 0.4905], ["In", "1d", 0.5, 0.5, 0.5727], ["O", "1a", 0, 0, 0.5058], ["O", "1b", 0, 0.5, 0.7631], ["O", "1c", 0.5, 0, 0.9905], ["O", "2h", 0.5, 0.2723, 0.4477]], "relaxed_in": "r²SCAN", "starting_structure": "a calculated one from the Alexandria database"}, "values": {"r²SCAN_gap_without_the_coupling_eV": 0.91, "r²SCAN_gap_with_the_coupling_eV": 0.91, "valence_top_at": "zone-boundary point k = (0.5, 0.5, 0.5)", "conduction_bottom_at": "Γ", "valence_spin_splitting_meV": 0, "valence_spin_splitting_coefficient_α_eV_Å": "under 0.05", "conduction_spin_splitting_meV": 0, "conduction_spin_splitting_coefficient_α_eV_Å": 0.05}, "measured": ["Measured on Ba2In2O5 (Ima2): optical gap 2.94 eV (at an unstated temperature, by diffuse reflectance spectroscopy, on a polycrystal)."], "ground_state": {"method": "r²SCAN", "program": "dft", "energy_above_hull_meV_per_atom": 60, "magnetic_order": "none"}, "notes_on_the_results": {"notes": ["r²SCAN's gap with the coupling, 0.91 eV, is well under HSE06's with spin–orbit coupling, 1.66, which can make the spin splittings many times too large.", "Without the coupling, neither edge is a threefold level that lies clear of the other bands, so no split-off energy is given.", "Spins at the valence edge: the band's two branches lie within 1 meV of each other. Near the zone-boundary point k = (0.5, 0.5, 0.5) they have no splitting that is linear in k, or one with a coefficient under 0.05 eV Å.", "Spins at the conduction edge: the band's two branches lie within 1 meV of each other. Near Γ they part by 2αk, with a linear coefficient α of 0.05 eV Å along [1 0 0], under 0.05 along [0 1 0], and next to nothing at right angles to both. The spins circle round the point at right angles to k, in Rashba's pattern. Their component along any one axis makes up at most 78% of their squared length, with each direction of k weighted by its splitting squared. Rashba's pattern makes up 92% of the spins' squared length, with the same weights.", "The remaining notes are on the crystal's structure and ground state.", "Another structure of this formula, one from the Materials Project in space group Ima2, lies 59 meV per atom below the crystal."]}, "run_times": {"this_property": ["r²SCAN+SOC single point with band energies (9 atoms, 64 k-points, with a search for the band edges over many further k-points): 25 s on 16 vCPUs (AMD EPYC)."]}}